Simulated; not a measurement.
{"material": "I4/mmm In(001) on Cmcm NbB(010)", "family": "joints between two conductors", "design": {"substrate": "NbB", "film": "In", "fit": 1}, "method": "One abrupt interface between two stoichiometric slabs in vacuum, at 0 K, with the film strained to the substrate. Indices are on the axes of each space group's standard setting. Each crystal was relaxed beforehand in r²SCAN+rVV10 in VASP. The learned potential PET-MAD ranked its faces and endings, and with D3 chose the arrangement, and but for magnetic metals and some other magnets set the film's thinning and inner displacements and each slab's far face, which DFT holds as they are. r²SCAN+rVV10 in our DFT code (PAW, 480 eV, dipole correction) relaxed up to 6 Å on each side of the interface, and the same atoms of each slab alone, for up to three pairs of endings. The values are those of the pair with the highest work of separation less the cost of its two cuts, which is the potential's less what the bare slabs gain in DFT.", "check_against_measurements": {"summary": "The works were compared with published values for 30 pairs. The 6 pairs of solid elements, whose values rest on estimated surface energies, were 0.27 J/m² off (root mean square), but the 24 of a metal on a carbide, nitride or boride, mostly measured as liquid drops and then raised by 28% (the median by which the solid metals' calculated surface energies exceed their liquids' measured surface tensions), were 1.3 J/m² too high on average, and their differences hardly beat predicting none (1.15 against 1.26 J/m²). The work functions of 41 faces, nearly all of elements, were 0.31 eV off, and 0.11 eV too low on average. Works between other compounds, and the distance, are unchecked. About a fifth of the library was added after this comparison: most of its magnets, ordered alloys and semimetals, every crystal of over 24 atoms, and those with Pr, Nd or a noble gas.", "properties": {"work of separation": {"bar": "missed, with an error in a change of 1.18 J/m², against a bar of 0.45 and 1.44 for predicting no change", "least_change_taken_as_resolved": "1.45 J/m²"}, "contact potential": {"bar": "missed, with an error in a change of 0.41 eV, against a bar of 0.30 and 0.82 for predicting no change", "least_change_taken_as_resolved": "0.45 eV"}}}, "warnings": ["Nothing tests how far the two crystals would react in time, or whether this interface could be grown. Other faces, endings or oxygen contents can give very different values."], "caution": "Some of these results are doubtful; see the notes after them.", "substrate": {"formula": "NbB", "space_group": "Cmcm", "face": "(010)", "cells_in_the_ending": 1, "outer_planes_before_relaxing": "Nb, B at 0.8 Å, B at 1.8 Å, Nb at 2.5 Å", "on_the_relaxed_bare_face": "each element's outermost atom lies at a depth of 0.0 Å for Nb and 0.8 Å for B", "bare_work_function_eV": 4.08}, "film": {"formula": "In", "space_group": "I4/mmm", "face": "(001)", "cells_in_the_ending": 1, "outer_planes_before_relaxing": "In, In at 2.4 Å", "note": "The lattice lengths are the unstrained crystal's, and the bare levels the strained film's.", "bare_work_function_eV": 3.87}, "fit": "1 cell of In(001) on 1 of NbB(010), with [010] along [001], in 10.4 Å² and 17 atoms; the film is strained by −0.4% and −4.3% in the plane and +5.3% along its normal", "values": {"work_of_separation_J_per_m2": 3.49, "shortest_distance_across_A": 2.83, "contact_potential_eV": -0.2}, "standard_errors": {}, "definitions": {"work_of_separation_J_per_m2": "The energy to part the interface into two relaxed slabs, with the film still strained.", "shortest_distance_across_A": "The shortest distance between an atom of the substrate and one of the film.", "contact_potential_eV": "The film's work function less the substrate's, on the bare faces that join."}, "search": ["the learned potential PET-MAD, with D3's dispersion, relaxed 32 placings, and has a work of separation of 3.31 J/m² for this one", "NbB ends, before relaxing and in one cell of its face, in Nb, B at 0.8 Å, B at 1.8 Å, Nb at 2.5 Å"], "other_endings": [], "bonding": "shortest distance across 2.83 Å (In–B, the film's atom first); contacts within 1.17 times their covalent radii and 0.7 Å of both atoms' shortest: In–Nb 38.4 per nm² at 3.02 Å", "structure": {"cell_A": [[3.164, 0.0, 0.0], [0.0, 3.292, 0.0], [0.0, 0.0, 38.4]], "symbols": "Nb B B Nb Nb B B Nb Nb B B Nb In In In In In", "substrate_atoms": 12, "positions_from_the_learned_potential_A": [[0.79, 3.29, 7.64], [2.37, 1.64, 8.37], [0.79, 1.64, 9.36], [2.37, 3.29, 10.12], [0.79, 1.65, 11.94], [2.37, 3.29, 12.69], [0.79, 0.0, 13.72], [2.37, 1.65, 14.46], [0.79, 0.0, 16.29], [2.37, 1.65, 17.06], [0.79, 1.65, 18.0], [2.38, 0.0, 18.83], [2.36, 1.68, 30.76], [0.78, 0.03, 28.32], [2.36, 1.68, 25.88], [0.79, 0.01, 23.49], [0.79, 1.65, 20.88]], "relaxed_positions_A": [[0.79, 3.29, 7.64], [2.37, 1.64, 8.37], [0.79, 1.64, 9.36], [2.37, 3.29, 10.12], [0.79, 1.65, 11.94], [2.37, 3.29, 12.69], [0.79, 0.0, 13.72], [2.37, 1.65, 14.46], [0.79, 0.0, 16.3], [2.37, 1.65, 17.08], [0.79, 1.65, 18.01], [2.37, 0.0, 18.86], [2.36, 1.68, 30.9], [0.78, 0.03, 28.45], [2.36, 1.68, 26.02], [0.79, 0.01, 23.48], [0.79, 1.65, 20.83]], "largest_force_eV_per_A": 0.011}, "notes_on_the_results": {"warnings": ["The joined cell has rearranged, moving an atom of In in In by 1.6 Å, and another search could end elsewhere.", "The calculated cell of In differs in shape from its measured one by over 5%, so the fit and the strains may not be the real crystal's."]}, "run_times": ["structure search with the learned potential PET-MAD and D3 (17 atoms): 60 s on 16 vCPUs (AMD EPYC).", "r²SCAN+rVV10 relaxation of a slab in our DFT code, 3 runs (5 to 17 atoms): 23 to 34 s each on 16 vCPUs (AMD EPYC, Intel Xeon).", "r²SCAN+rVV10 single point of a slab in our DFT code, 3 runs (5 to 17 atoms): 4 to 17 s each on 16 vCPUs (AMD EPYC)."]}